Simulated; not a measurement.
{"formula": "RhSbAs", "space_group": "P2_1/c", "property": "point defect", "of": {"defect": "S on As's site"}, "method": {"name": "HSE06 supercell at one k-point, with the atoms held where r²SCAN left them after a search in PBEsol, and corrected for its size", "program": "VASP 6.6.1, with our DFT code for the band gap and the permittivities, and pydefect 0.10.1 for the correction"}, "notes": ["Only the nearest neighbours are listed, so longer bonds may be left out."], "caution": "Some of these results are doubtful; see the notes after them.", "structure": {"cell": {"a": 6.384, "b": 6.352, "c": 6.433, "beta": 114.83}, "sites": [["Rh", "4e", 0.2152, 0.008, 0.2062], ["Sb", "4e", 0.3445, 0.6285, 0.134], ["As", "4e", 0.1524, 0.1368, 0.8252]], "relaxed_in": "r²SCAN", "starting_structure": "a calculated one from the Materials Project"}, "values": {"host_band_gap_eV": 0.59, "stable_charges": [1, 0], "further_charges_may_be_stable": true, "transition_levels": [{"charges": "+1/0", "above_valence_band_eV": null, "below_conduction_band_eV": null}]}, "ground_state": {"method": "r²SCAN", "program": "our DFT code", "energy_above_hull_meV_per_atom": 0, "magnetic_order": "none"}, "notes_on_the_results": {"notes": ["Charges from +1 to −1 were calculated, in a supercell of 72 atoms whose images lie 11.7 Å apart. There, at one mean-value k-point, away from Γ, VASP relaxed ten defect structures with PBEsol, and then, with r²SCAN, the best at each charge that the defect held. A relaxation stops, often at its first step in the second functional, once it is predicted to gain under 4 meV more in the first or 8 meV in the second, and that gain is counted. One that runs out of steps may have up to 50 meV left. The size correction (after Kumagai and Oba) uses a static permittivity of 29 to 31 by axis, from our DFT code's perturbation theory with r²SCAN. That functional gives this crystal a direct gap of only 0.50 eV, so the permittivity is a rough one, from a coarse k-mesh that avoids the points of high symmetry.", "VASP then ran HSE06 on three of the defect's structures and on the perfect cell, with the atoms held. Those are the states that were stable in r²SCAN or might become so, and the hybrid hasn't tested any other charge. The valence-band top is the perfect cell's highest level, moved by r²SCAN's step from its k-point to the true top, and the gap of 0.6 eV is HSE06's by our DFT code. These values leave out spin–orbit coupling, which narrows the ground state's gap by 0.03 eV.", "A carrier is widely spread in the hybrid. In so small a cell its exchange with itself and the size correction then make its level too deep, so that isn't settled.", "A charge of −1 isn't counted, since its last carriers may belong to the host, and stay near the defect only in so small a cell. But it may be a real state of the defect.", "As the Fermi level rises through the gap, the defect's charge seems to go from +1 to 0, then −1. (+1/0) isn't settled, and came out 0.52 eV above the valence-band top and 0.07 eV below the conduction-band bottom. (0/−1) isn't settled, and came out 0.58 eV above the valence-band top and 0.01 eV below the conduction-band bottom.", "Counting from the valence-band top, the study from r²SCAN's energies, in the same gap, has (+1/0) shallow, under 0.01 eV from the conduction-band bottom by a hydrogen-like model.", "At a charge of +1, it has 3 Rh at 2.35 to 2.45 Å and 1 Sb at 2.64 Å, where As had 3 Rh at 2.46 Å and 1 Sb at 2.67 Å. At a charge of 0, with one unpaired electron and 50% of the atoms' spin on two Rh, one S and one As, it has 3 Rh at 2.41 to 2.47 Å and 1 Sb at 2.62 Å, where As had 3 Rh at 2.46 Å and 1 Sb at 2.67 Å. At a charge of −1, it has 3 Rh at 2.48 Å and 1 Sb at 2.60 Å, where As had 3 Rh at 2.46 Å and 1 Sb at 2.67 Å.", "At a charge of 0 a carrier has a wide orbital, which in so small a cell gains up to 0.09 eV too much by exchange with itself, so it may be bound that much less.", "At a charge of −1 the extra electrons spread widely from each of the search's usual starting structures that settled in PBEsol, whose conduction band lies too low. So four distorted starting structures were relaxed again at a k-point where that band lies 0.27 eV higher. None gave a settled structure with those electrons localised in the gap. A DX centre isn't ruled out.", "The remaining notes are on the crystal's structure and ground state.", "In r²SCAN, a gap as narrow as this crystal's is often half the real one, or less."], "on_the_method": {"known_error": "Twenty donors' levels were 0.13 eV from measured ones on average, but the eight deeper than 0.1 eV were 0.3 off and the worst 1.2."}}, "run_times": {"this_property": ["Our DFT code, r²SCAN single point (12 atoms, 40 k-points): 6 s on 4 vCPUs (AMD EPYC 9R45).", "Our DFT code, HSE06 single point with band energies (12 atoms, 72 k-points, bands at 8 k-points): 3.7 min on 16 vCPUs (AMD EPYC).", "Our DFT code, r²SCAN single point with band energies (12 atoms, 90 k-points, bands at 4 k-points): 15 s on 4 vCPUs (AMD EPYC).", "Our DFT code, r²SCAN DFPT permittivity and Born charges with their ground state (12 atoms, 36 k-points): 2.7 min on 16 vCPUs (AMD EPYC).", "Our DFT code, r²SCAN DFPT Γ-point phonons with their ground state (12 atoms, 36 k-points): 12 min on 16 vCPUs (AMD EPYC).", "pydefect, finite-size charge corrections, 12 runs: 2 to 3 s each on 4 vCPUs, summing to 29 s.", "Its runs, timed or not, include those on the perfect crystal, and the semilocal search for the defect's structures."]}}